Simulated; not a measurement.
{"formula": "Zn3As2O6", "space_group": "P2_1/c", "property": "refractive index and optical absorption", "method": {"name": "r²SCAN by independent particles, moved to HSE06's gap, without excitons, local fields, phonons or spin–orbit coupling", "program": "dft", "known_error": "In our tests on 54 crystals with direct gaps over 1.2 eV, it missed the refractive index measured below the gap by 3% on average, while Abbe numbers were about a quarter too high, and absorption near the edge was often only half the measured."}, "notes": ["The remaining notes are on the crystal's structure and ground state.", "The gap in r²SCAN is typically 20 to 30% too narrow, by our tests."], "values": {"refractive_index_at_long_wavelengths": 1.79, "electronic_permittivity": 3.22, "refractive_index_at_589_nm": 1.83, "refractive_index_at_589_nm_by_polarisation": {"at 38° from c": 1.81, "at 46° from a": 1.83, "along b": 1.85}, "birefringence_at_long_wavelengths": 0.035, "birefringence_at_589_nm": 0.037, "abbe_number": 32, "onset_of_direct_absorption_at_1_per_μm_eV": 5.17, "onset_above_band_gap_eV": 0.02, "onset_of_direct_absorption_at_10_per_μm_eV": 5.42, "direct_absorption_at_589_nm_per_μm": 0, "efficiency_of_an_ideal_solar_cell_0.5_μm_thick_by_direct_absorption_percent": 0.0}, "measured": ["Measured on Zn3(AsO3)2 (reinerite, Pbam): refractive index 1.74 (at 589 nm, least principal value).", "Measured on Zn3(AsO3)2 (reinerite, Pbam): refractive index 1.79 (at 589 nm, middle principal value).", "Measured on Zn3(AsO3)2 (reinerite, Pbam): refractive index 1.82 (at 589 nm, greatest principal value)."], "structure": {"cell": {"a": 8.292, "b": 5.185, "c": 15.912, "beta": 97.62}, "sites": [["Zn", "4e", 0.0116, 0.0388, 0.3107], ["Zn", "4e", 0.1098, 0.1182, 0.0683], ["Zn", "4e", 0.3694, 0.1368, 0.241], ["As", "4e", 0.2407, 0.5301, 0.37], ["As", "4e", 0.3314, 0.6236, 0.1077], ["O", "4e", 0.0852, 0.6797, 0.2983], ["O", "4e", 0.1136, 0.0179, 0.9494], ["O", "4e", 0.1377, 0.0263, 0.6064], ["O", "4e", 0.2213, 0.2163, 0.3241], ["O", "4e", 0.2751, 0.5687, 0.6449], ["O", "4e", 0.4254, 0.4921, 0.2054]], "relaxed_in": "r²SCAN", "starting_structure": "a measured one from the Crystallography Open Database"}, "ground_state": {"method": "r²SCAN", "program": "dft", "energy_above_hull_meV_per_atom": 0, "magnetic_order": "none"}, "notes_on_the_results": {"notes": ["Every transition is moved up by 0.98 eV, which makes the least direct gap 5.15 eV, as in HSE06. That is also its band gap.", "The transition across r²SCAN's least direct gap, at Γ, is weak: its Kane energy 2|p|²/m is 0.92 eV, as a mean over polarisations. The first transition at that point whose mean Kane energy is 1 eV or more lies 0.05 eV higher.", "Some polarisation reaches 1 per μm at 5.15 eV, and at 5.36 eV all of them do, a spread of 0.21 eV. The first polarisation lies at 26° from a and the last along b, 90° apart.", "Up to 12 eV, the mean ε₂, smoothed by 0.1 eV, has a peak of 3.5 at 6.7 eV.", "The onsets share the error of HSE06's gap. In our tests on crystals other than halides to which it gave 4 to 6 eV, HSE06 missed 14 measured band gaps by 0.4 eV on average, nearly always too narrow, and 28 edges of absorption by as much, either way."]}, "run_times": {"this_property": ["HSE06 single point with band energies (44 atoms, 8 k-points, bands at 5 k-points): 34 s on 16 vCPUs (Intel Xeon 6975P-C).", "r²SCAN single point with independent-particle optics (44 atoms, 30 k-points, 344 bands, k·p interpolation between the k-points): 68 s on 16 vCPUs (AMD EPYC).", "r²SCAN single point with independent-particle optics (44 atoms, 30 k-points, 1 k-point for the optics, 79 empty bands): 29 s on 16 vCPUs (AMD EPYC).", "Together these used 35 vCPU-minutes."]}}